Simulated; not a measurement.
{"formula": "NbNiRuZn", "space_group": "I-4m2", "property": "Bader charges", "method": {"name": "r²SCAN, with Bader's analysis of the density", "program": "our DFT code", "known_error": "In our tests on over 100 crystals, our DFT code's and VASP's mean charges of an element differed by 0.01 e in the median, and by about 0.3 e at most, in perchlorates, where our DFT code's match a calculation with all the electrons."}, "notes": ["A Bader charge is not an oxidation state: in a salt it's usually smaller, and in an alloy it also counts how the atoms share the space.", "Our own script averages the atoms' charges, and gives any maximum of the density on a bond between two like atoms of a non-metal or metalloid to those atoms.", "Electrons between the atoms, as in an electride, count as an atom's unless the density has a maximum there."], "values": {"mean_charges_e": {"Nb": 1.23, "Ni": -0.44, "Ru": -0.89, "Zn": 0.09}, "mean_basin_volumes_Å3": {"Nb": 12.9, "Ni": 12.9, "Ru": 17.5, "Zn": 11.8}}, "structure": {"cell": {"a": 3.999, "c": 6.897}, "sites": [["Nb", "2a", 0, 0, 0], ["Ni", "2c", 0, 0.5, 0.25], ["Ru", "2d", 0, 0.5, 0.75], ["Zn", "2b", 0, 0, 0.5]], "relaxed_in": "r²SCAN", "starting_structure": "a calculated one from the Alexandria database"}, "ground_state": {"method": "r²SCAN", "program": "our DFT code", "energy_above_hull_meV_per_atom": 42, "magnetic_order": "none"}, "run_times": {"this_property": ["Our DFT code, r²SCAN single point with Bader charges (4 atoms, 3,888 k-points): 34 s on 4 vCPUs (Intel Xeon)."]}}